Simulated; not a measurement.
{"formula": "Sr3Ir4Si4", "space_group": "I-43m", "property": "orbital make-up of the electronic states", "method": {"name": "r²SCAN, with Löwdin's projections of the states", "program": "our DFT code", "known_error": "In our tests on 61 crystals, our DFT code and VASP agreed within 0.05 eV on a centre and 1 point on a share nine times in ten, but another choice of orbitals often changes a share by 10 to 60% of itself, and typically moves a centre by 0.1 eV, or by 0.3 for an early metal's d and 0.7 for a metal's p."}, "notes": ["Our DFT code projects the states on free atoms' orbitals, made orthogonal by Löwdin's method, and our own script averages over energy, so counts and shares are approximate.", "A shell's centre is the mean energy of the middle 80% of its filled states, over all its element's atoms, and its marks are the means around their 10% and 90% points. Its count includes its share of the bonds, so a formally empty shell has one too.", "Energies are from the Fermi level, and states are counted down to −12 eV, or −17 for Si 3p. A shell may have gaps between its marks, so its centre is a mean and needn't be a level. Weight in a distant band can pull a mark far out, and the centre too.", "Densities of states are of both spins, and are converged to about 5%, except beside narrow peaks and in dips. Those at the Fermi level are averaged over about 0.1 eV, so beside a steep edge they take in its tail.", "The rest of the states lies in shells that aren't named, such as most elements' outer s, or in no orbital, as between the atoms. Most metals' empty p shells aren't projected on, so their neighbours' counts and shares take in part of that weight.", "The empty d shell of Sr is projected on for the shares, and not for the counts.", "The d shell of Sr is wide enough to take in part of the neighbours' states, so its weight at the Fermi level can be too high.", "These states are calculated without spin–orbit coupling, which would split Ir 5d."], "structure": {"cell": {"a": 7.562}, "sites": [["Sr", "6b", 0, 0.5, 0.5], ["Ir", "8c", 0.1376, 0.1376, 0.1376], ["Si", "8c", 0.3166, 0.3166, 0.3166]], "relaxed_in": "r²SCAN", "starting_structure": "a calculated one, made by putting other elements into a structure from the Materials Project or the Crystallography Open Database and relaxing it with the learned potential PET-OMat"}, "values": {"filled_shells": {"Ir 5d": {"electrons_per_atom": 8.2, "centre_eV": -3.1, "lower_mark_eV": -5.5, "upper_mark_eV": -1.2}, "Si 3p": {"electrons_per_atom": 3.0, "centre_eV": -3.42, "lower_mark_eV": -5.6, "upper_mark_eV": -0.7}}, "states_at_the_fermi_level_per_eV_per_atom": 0.49, "mean_states_per_eV_per_atom_in_ranges_from_the_fermi_level": {"−1.5 to 0 eV": 0.49, "−0.3 to 0 eV": 0.54, "0 to 0.3 eV": 0.31, "0 to 1.5 eV": 0.29}, "shares_at_the_fermi_level_percent": {"Ir 5d": 36, "Si 3p": 25, "Sr 4d": 21, "the rest": 18}, "states_at_the_fermi_level_per_eV_per_atom_of_its_element": {"Sr 4d": 0.38, "Ir 5d": 0.48, "Si 3p": 0.33}}, "ground_state": {"method": "r²SCAN", "program": "our DFT code", "energy_above_hull_meV_per_atom": 13, "magnetic_order": "none"}, "notes_on_the_results": {"notes": ["Within 1.5 eV of the Fermi level the density of states, per eV and atom and averaged over about 0.1 eV, is highest (0.98) at +1.45 eV. Unaveraged, it is under 0.002, as in a gap or a very light band, from about +0.95 to +1.15 eV."]}, "run_times": {"this_property": ["Our DFT code, r²SCAN single point with density of states, 2 runs (11 atoms, 7×7×7 k-mesh, 12×12×12 k-mesh for the density of states): 16 to 17 s each on 16 vCPUs (AMD EPYC).", "Of these, the runs added for the analysis of the shells (methods run: r²SCAN) used 4.3 vCPU-minutes.", "Of these, the runs added for the analysis of the Fermi level (methods run: r²SCAN) used 4.5 vCPU-minutes.", "A calculation may also rest on runs that weren't added for it."]}}